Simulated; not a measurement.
{"formula": "Ca2MnIr4Ge3", "space_group": "P-4m2", "property": "orbital make-up of the electronic states", "method": {"name": "r²SCAN, with Löwdin's projections of the states", "program": "our DFT code", "known_error": "In our tests on 61 crystals, our DFT code and VASP agreed within 0.05 eV on a centre and 1 point on a share nine times in ten, but another choice of orbitals often changes a share by 10 to 60% of itself, and typically moves a centre by 0.1 eV, or by 0.3 for an early metal's d and 0.7 for a metal's p."}, "notes": ["Our DFT code projects the states on free atoms' orbitals, made orthogonal by Löwdin's method, and our own script averages over energy, so counts and shares are approximate.", "A shell's centre is the mean energy of the middle 80% of its filled states, over all its element's atoms, and its marks are the means around their 10% and 90% points. Its count includes its share of the bonds, so a formally empty shell has one too.", "Energies are from the Fermi level, and states are counted down to −12 eV, or −17 for Ge 4s and Ge 4p. A shell may have gaps between its marks, so its centre is a mean and needn't be a level. Weight in a distant band can pull a mark far out, and the centre too.", "Densities of states are of both spins, and are converged to about 5%, except beside narrow peaks and in dips. Those at the Fermi level are averaged over about 0.1 eV, so beside a steep edge they take in its tail.", "The rest of the states lies in shells that aren't named, such as most elements' outer s, or in no orbital, as between the atoms. Most metals' empty p shells aren't projected on, so their neighbours' counts and shares take in part of that weight.", "The empty d shell of Ca is projected on for the shares, and not for the counts.", "The d shell of Ca is wide enough to take in part of the neighbours' states, so its weight at the Fermi level can be too high.", "These states are calculated without spin–orbit coupling, which would split Ir 5d.", "The remaining notes are on the crystal's structure and ground state.", "A non-collinear magnetic order, of which none was calculated, may be lower.", "r²SCAN can give a metal moments that are too large, or that the real one lacks, and can choose the wrong order."], "structure": {"cell": {"a": 4.166, "c": 10.311}, "sites": [["Ca", "2g", 0, 0.5, 0.2532], ["Mn", "1a", 0, 0, 0], ["Ir", "1c", 0.5, 0.5, 0.5], ["Ir", "1d", 0, 0, 0.5], ["Ir", "2g", 0, 0.5, 0.8663], ["Ge", "1b", 0.5, 0.5, 0], ["Ge", "2g", 0, 0.5, 0.6285]], "relaxed_in": "r²SCAN", "starting_structure": "a calculated one from the Alexandria database"}, "values": {"filled_shells": {"Mn 3d": {"electrons_per_atom": 5.6, "centre_eV": -2.99, "lower_mark_eV": -4.6, "upper_mark_eV": -1.2}, "Ir 5d": {"electrons_per_atom": 8.3, "centre_eV": -2.97, "lower_mark_eV": -5.1, "upper_mark_eV": -1.3}, "Ge 4s": {"electrons_per_atom": 1.5, "centre_eV": -9.63, "lower_mark_eV": -10.8, "upper_mark_eV": -4.1}, "Ge 4p": {"electrons_per_atom": 3.0, "centre_eV": -4.16, "lower_mark_eV": -6.1, "upper_mark_eV": -1.1}}, "states_at_the_fermi_level_per_eV_per_atom": 0.33, "mean_states_per_eV_per_atom_in_ranges_from_the_fermi_level": {"−1.5 to 0 eV": 0.51, "−0.3 to 0 eV": 0.35, "0 to 0.3 eV": 0.38, "0 to 1.5 eV": 0.43}, "shares_at_the_fermi_level_percent": {"Ir 5d": 38, "Ge 4p": 23, "Ca 3d": 13, "Mn 3d": 7, "Ge 4s": 5, "the rest": 14}, "states_at_the_fermi_level_per_eV_per_atom_of_its_element": {"Ca 3d": 0.21, "Mn 3d": 0.24, "Ir 5d": 0.31, "Ge 4s": 0.053, "Ge 4p": 0.25}}, "ground_state": {"method": "r²SCAN", "program": "our DFT code", "energy_above_hull_meV_per_atom": 5, "magnetic_order": "antiferromagnetic"}, "notes_on_the_results": {"notes": ["Within 1.5 eV of the Fermi level the density of states, per eV and atom and averaged over about 0.1 eV, is highest (0.96) at the lower end of that range. Within 1.5 eV of the Fermi level it is lowest (0.28) at −0.60 eV."]}, "run_times": {"this_property": ["Our DFT code, r²SCAN single point with density of states, 2 runs (20 atoms, 144 k-points, 847-point k-mesh for the density of states, spin-polarised): 3.0 to 3.5 min each on 16 vCPUs (AMD EPYC).", "Of these, the runs added for the analysis of the shells (methods run: r²SCAN) used 49 vCPU-minutes.", "Of these, the runs added for the analysis of the Fermi level (methods run: r²SCAN) used 57 vCPU-minutes.", "A calculation may also rest on runs that weren't added for it."]}}